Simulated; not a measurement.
{"material": "amorphous In₇₀Zn₃₀ oxide", "family": "amorphous oxide semiconductors", "design": {"base": "In", "second": "Zn", "second_percent": 30, "third": null, "third_percent": 0, "fourth": null, "fourth_percent": 0}, "nominal_atomic_percent": {"In": 29.79, "O": 57.45, "Zn": 12.77}, "method": "One cell of this glass, which learned potentials quenched from the melt and DFT then relaxed. One cell's values scatter about the glass's. Springs kept the hot anions from pairing. So fast a quench leaves more disorder than a real glass has, and the composition may really crystallise or unmix. VASP then calculated the cells in r²SCAN+rVV10 at one k-point, without spin. A cell counts as relaxed if no force is over 0.15 eV/Å. A learned potential proposes how the ions follow a strain or a field, and directions in which it slides are pinned. That can leave one cell's modulus a fifth too high. The moduli are Voigt's averages, an upper bound. Neighbours are counted within 1.32 times the cation's usual distance to its three nearest anions, and their means are over the cations. The mean bond length averages each kind of bond's median. The formation energy is from the elements' crystals and molecules, whose runs had their own cutoff and k-meshes, with no correction. The electrons' responses are plain r²SCAN's. ε∞ is from our DFT code, by perturbation theory on a 3×3×3 mesh, with the cells as VASP had relaxed them. The ions' part of κ is VASP's, with Born charges from a finite field at one k-point. The spectrum is VASP's, of independent electrons on a 3×3×3 mesh, with the empty bands raised by HSE06's shift. Tauc's line is fitted where α is 30,000 to 200,000 per cm, and no gap is given where it ends well below the cells' lowest transitions. The index is at 633 nm, from our DFT code's ε∞, with that spectrum's dispersion.", "check_against_measurements": {"summary": "Against measurements on dense films and bulk glasses of oxides and oxynitrides, this method's mean error, and its root-mean-square error in a change, were: density 1% low and 5% (45 cases); Young's modulus 18% low and 21% (29 cases); index 1% high and 3% (34 cases); dielectric constant κ 3% low and 37% (76 cases); Tauc gap 13% low and 23% (31 cases, and 1 with no value). Over amorphous materials of all sorts, they were 1% high and 2% for 50 bond lengths, and 1% high and 13% for 53 coordination numbers. No formation energy or thermal conductivity was compared. Those cases had ε∞ from VASP's finite field at one k-point, so the index and κ with our DFT code's ε∞ haven't been compared with measurements.", "properties": {"density": {"bar": "met", "least_change_taken_as_resolved": "12%"}, "Young's modulus": {"bar": "missed, with an error in a change of 21% (23% among films), against a bar of 11% and 64% for predicting no change", "least_change_taken_as_resolved": "26%"}, "refractive index": {"bar": "missed, with an error in a change of 4.1% among films, against a bar of 3.5% and 19% for predicting no change", "least_change_taken_as_resolved": "7%"}, "dielectric constant κ": {"bar": "missed, with an error in a change of 37% (45% among films), against a bar of 15% and 90% for predicting no change", "least_change_taken_as_resolved": "57%"}, "mean bond length": {"bar": "missed, with an error in a change of 2.7% among films, against a bar of 2% and 22% for predicting no change", "least_change_taken_as_resolved": "4%"}, "mean coordination number": {"bar": "missed, with an error in a change of 13% (15% among films), against a bar of 10% and 69% for predicting no change", "least_change_taken_as_resolved": "17%"}}}, "atoms_in_the_cell": {"In": 30, "O": 58, "Zn": 13}, "density_g_per_cm3": 6.505, "youngs_modulus_gpa": 98.915, "mean_coordination": 5.14, "mean_bond_length_angstrom": 2.108, "formation_energy_ev_per_atom": -1.707, "static_dielectric_constant": 15.205, "refractive_index": 2.269, "bulk_modulus_gpa": 114.362, "shear_modulus_gpa": 36.477, "electronic_dielectric_constant": 4.598, "hse06_gap_between_levels_at_gamma_ev": 1.915, "failures": [], "structure_from_the_learned_potential": {"cubic_cell_side_angstrom": 11.021, "positions_angstrom": {"In": [[7.565, 8.467, 2.164], [1.205, 1.13, 4.228], [9.415, 1.247, 6.647], [9.882, 6.107, 5.462], [1.226, 3.801, 6.18], [6.009, 1.093, 6.957], [3.87, 9.972, 4.586], [6.843, 2.46, 1.522], [7.203, 3.864, 5.773], [3.845, 9.112, 8.582], [6.753, 6.517, 8.069], [10.316, 2.692, 0.459], [9.987, 3.229, 3.559], [2.712, 2.267, 1.415], [7.967, 1.561, 9.625], [2.796, 1.011, 7.386], [6.719, 8.177, 5.067], [8.563, 9.434, 7.883], [0.631, 5.464, 0.572], [3.129, 7.244, 2.254], [3.73, 6.582, 5.957], [10.779, 8.413, 3.286], [4.402, 2.097, 4.267], [0.96, 9.329, 6.659], [9.514, 4.48, 8.448], [1.527, 6.285, 8.444], [4.052, 4.672, 10.963], [5.386, 5.225, 2.974], [4.648, 3.983, 7.82], [7.319, 5.177, 10.958]], "O": [[5.272, 0.297, 5.144], [9.185, 7.168, 3.725], [5.746, 1.107, 2.688], [6.537, 3.018, 7.726], [7.668, 1.698, 5.55], [0.039, 5.364, 7.264], [3.778, 2.993, 9.491], [4.626, 6.34, 1.173], [3.27, 9.17, 2.832], [5.5, 5.621, 6.652], [3.266, 8.308, 10.444], [5.617, 3.747, 4.407], [2.217, 10.788, 5.687], [7.658, 0.244, 7.971], [0.354, 4.815, 4.515], [8.279, 6.836, 0.944], [5.647, 5.236, 9.657], [2.962, 0.862, 3.059], [5.664, 8.109, 8.963], [0.272, 7.041, 10.078], [10.863, 4.174, 10.044], [8.159, 3.258, 10.881], [10.129, 4.488, 1.74], [8.353, 5.262, 6.836], [4.194, 2.298, 6.522], [0.298, 7.862, 5.328], [2.811, 5.049, 7.079], [8.534, 1.707, 2.776], [3.522, 0.469, 0.368], [5.978, 9.152, 1.038], [9.448, 9.432, 1.828], [0.255, 1.952, 2.401], [9.375, 2.44, 8.296], [6.315, 1.152, 10.874], [2.41, 2.973, 4.532], [8.383, 6.026, 9.354], [4.566, 0.123, 8.309], [6.387, 7.016, 3.429], [4.618, 3.347, 1.484], [1.36, 2.442, 7.73], [4.696, 8.425, 5.714], [10.759, 2.16, 5.326], [0.429, 10.4, 3.334], [10.163, 10.33, 6.855], [2.156, 4.394, 1.604], [9.213, 9.068, 9.722], [2.471, 7.863, 7.375], [0.928, 10.06, 0.432], [8.618, 4.551, 4.33], [7.042, 4.544, 1.911], [3.449, 5.965, 3.921], [7.459, 9.7, 3.927], [9.436, 0.879, 0.007], [1.946, 10.368, 8.467], [2.287, 5.22, 10.034], [7.785, 7.924, 6.786], [1.32, 2.001, 10.852], [1.085, 7.294, 1.809]], "Zn": [[1.813, 0.227, 10.213], [1.443, 8.301, 10.943], [5.266, 10.882, 1.22], [10.024, 10.1, 0.037], [1.981, 4.618, 3.492], [2.034, 10.393, 1.978], [9.829, 0.305, 2.357], [5.16, 7.909, 10.874], [1.647, 3.318, 9.435], [9.366, 7.343, 10.431], [8.631, 5.634, 2.596], [7.197, 0.585, 3.952], [4.641, 1.32, 9.958]]}}, "structure_relaxed_by_dft": {"cubic_cell_side_angstrom": 11.006, "positions_angstrom": {"In": [[7.561, 8.452, 2.169], [1.219, 1.118, 4.234], [9.412, 1.252, 6.635], [9.873, 6.105, 5.451], [1.239, 3.801, 6.166], [6.0, 1.081, 6.953], [3.862, 9.973, 4.55], [6.851, 2.449, 1.522], [7.198, 3.862, 5.77], [3.837, 9.096, 8.588], [6.75, 6.51, 8.053], [10.288, 2.682, 0.448], [10.005, 3.238, 3.545], [2.639, 2.266, 1.459], [7.918, 1.587, 9.586], [2.799, 1.008, 7.384], [6.696, 8.168, 5.063], [8.559, 9.418, 7.861], [0.619, 5.472, 0.562], [3.121, 7.224, 2.212], [3.736, 6.568, 5.942], [10.774, 8.4, 3.274], [4.415, 2.098, 4.259], [0.966, 9.314, 6.658], [9.501, 4.479, 8.437], [1.532, 6.278, 8.422], [4.027, 4.639, 10.963], [5.371, 5.214, 2.971], [4.653, 3.975, 7.831], [7.289, 5.176, 10.946]], "O": [[5.28, 0.282, 5.147], [9.174, 7.163, 3.716], [5.766, 1.109, 2.697], [6.543, 2.993, 7.76], [7.66, 1.707, 5.542], [0.043, 5.358, 7.247], [3.754, 2.973, 9.483], [4.636, 6.318, 1.157], [3.232, 9.129, 2.829], [5.504, 5.604, 6.635], [3.266, 8.293, 10.451], [5.624, 3.745, 4.404], [2.218, 10.774, 5.69], [7.651, 0.238, 7.953], [0.363, 4.815, 4.505], [8.248, 6.831, 0.938], [5.619, 5.208, 9.636], [2.996, 0.825, 3.097], [5.654, 8.086, 8.954], [0.269, 7.04, 10.043], [10.841, 4.177, 10.032], [8.14, 3.266, 10.856], [10.108, 4.483, 1.727], [8.342, 5.258, 6.831], [4.199, 2.298, 6.517], [0.297, 7.856, 5.322], [2.818, 5.039, 7.072], [8.58, 1.715, 2.752], [3.475, 0.454, 0.414], [5.967, 9.144, 1.058], [9.433, 9.407, 1.817], [0.357, 1.99, 2.39], [9.375, 2.437, 8.287], [6.287, 1.158, 10.862], [2.423, 2.974, 4.516], [8.363, 6.018, 9.348], [4.557, 0.113, 8.314], [6.378, 7.003, 3.423], [4.574, 3.323, 1.522], [1.359, 2.436, 7.709], [4.678, 8.421, 5.696], [10.751, 2.158, 5.309], [0.423, 10.392, 3.326], [10.155, 10.318, 6.839], [2.153, 4.426, 1.585], [9.202, 9.049, 9.696], [2.479, 7.854, 7.367], [0.902, 10.06, 0.423], [8.617, 4.538, 4.331], [7.02, 4.526, 1.908], [3.449, 5.971, 3.905], [7.468, 9.682, 3.928], [9.39, 0.887, 10.99], [1.932, 10.348, 8.458], [2.285, 5.221, 10.014], [7.782, 7.908, 6.769], [1.304, 2.012, 10.824], [1.071, 7.288, 1.796]], "Zn": [[1.775, 0.244, 10.185], [1.428, 8.31, 10.911], [5.242, 10.872, 1.239], [9.983, 10.1, 0.027], [1.988, 4.63, 3.481], [2.058, 10.384, 1.94], [9.827, 0.276, 2.378], [5.173, 7.888, 10.872], [1.634, 3.325, 9.41], [9.355, 7.329, 10.426], [8.611, 5.622, 2.594], [7.197, 0.575, 3.964], [4.596, 1.301, 9.974]]}}, "run_times": ["melt and quench on the learned potential PET-MAD-S 1.6 (99 atoms): 3,700 s on 16 vCPUs (AMD EPYC).", "r²SCAN response to a field in our DFT code, 4 runs (101 atoms): 30 to 34 s each on one H100."]}